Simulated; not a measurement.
{"subject": "A step of wet etching: the Si–H bond of Si(OSiH₃)₂(SiH₃)–H, attacked in water by ClO⁻, as an oxidant, with 3 further water molecules", "context": "The cluster is a free molecule that stands for one site of silicon's native oxide, with no lattice to hold it. The etchant is met in alkaline hypochlorite. Clusters and etchants are crossed systematically, so this needn't be a workable etch, and one step's rate isn't a film's etch rate.", "cluster_smiles": "[SiH3]O[Si:1]([SiH3])(O[SiH3])[H:2]", "etchant_smiles": "[O-:3][Cl:4]", "numbered_atoms": "1 is the centre, 2 leaves it, and 3 or an atom like it attacks, and parts from 4. Protons on N, O, S and halogens are free to move, so the names are of the starting forms.", "total_charge": -1, "method": {"search": "A learned potential (OrbMol-v2), with a correction for the solvent that we fitted to DFT, searched at random for the complexes, intermediates and saddles, with protons passing directly or by way of the other molecules. It kept only paths on which the named etchant breaks the named bond, though a water may bind the centre too, and which leave the cluster's other bonds whole. So an attack by another of the molecules, on another bond or on a capping group may be faster. Most of that search ran on a quicker network that we taught to copy the potential, which then refined the lowest. All structures are closed shells, so no path by way of radicals, or of the solid's own electrons and holes, was searched.", "structures_and_vibrations": "B3LYP-D4 in PySCF, in a C-PCM continuum of water with SMD's radii (but at least 2 Å for metals), then converged the lowest candidates, followed each saddle downhill to both its ends by relaxations in short steps, and gave the vibrations, by differences of its forces. Its basis is def2-SVP on H to F, and def2-TZVP on heavier atoms without the main groups' f functions, with diffuse functions on N, chalcogens and halogens. Every structure, vibration and energy here is from DFT or beyond. ", "energies": "Final energies are single points by PySCF, in the def2-TZVPD basis with density fitting, in SMD's continuum of water at 25 °C, with SMD18's radii for Br and I and at least 2 Å for each metal. Elements past Kr have def2's scalar-relativistic core potentials, and there is no other relativity, no spin–orbit coupling and no counterpoise correction. The second continuum is C-PCM, with 1.2 times the van der Waals radii (1.32 Å for H, and at least 2.4 Å for metals) and no surface tensions. The values in a vacuum are on the same structures. There most ions with two or more negative charges don't bind their last electrons, which only the basis holds in. CCSD(T) is a composite estimate of its basis limit in a vacuum, with ωB97M-V's solvation energy added: Hartree–Fock in quadruple zeta, MP2's correlation extrapolated from triple and quadruple zeta (both by PySCF), and Psi4's DLPNO-CCSD(T) less its local MP2 in triple zeta, with its normal cut-offs, but for a tight one on pairs and looser ones on triples. The bases are jun-cc-pV(n+d)Z for H, B to F and Al to Cl, cc-pwCVnZ for the d block, and aug-cc-pwCVnZ less its highest diffuse shell for the heavier p block, with core potentials from Cu on. The d block's outer cores and the heavier p block's d shells are correlated, and other cores are frozen. On 14 small reactions of ours, the local approximation was 0.014 eV (0.6% of their mean size) from canonical CCSD(T) on average, and at most 0.04 eV (3%), and bound every complex a little too weakly.", "charges_and_bond_orders": "Charges, Wiberg's bond orders (both in intrinsic atomic orbitals) and frontier levels are ωB97M-V's in SMD. Atoms are numbered by their lines in that point's own structure, and angles are in degrees.", "free_energies": "A free energy adds to each method's energy the zero-point and thermal terms of a rigid rotor and harmonic oscillator, with Grimme's free-rotor entropy for soft modes, at 1 mol/L. Each state is the lowest arrangement that was found for it, with no symmetry number or entropy of conformers, so values are for one bond. Changes of conformer and of hydrogen bonds, the moves of protons away from an intermediate's centre or within the reactants' and products' complexes, and a metal's uptake of water are all taken to be fast.", "barriers_and_rates": "The barrier is the largest rise in free energy along the path, from the separate reactants, their complex, or any intermediate that is reached before that rise's top. B3LYP-D4, with estimated thermal terms, judges which minima off the path are so reached. But where such a minimum seemed deep enough to raise the barrier, and its way in lay within about 30 kJ/mol of that top, ωB97M-V at 25 °C settles it for all methods. Every method's barrier is along the path that is lowest by ωB97M-V, which needn't be its own lowest. Rates are Eyring's, with no tunnelling or recrossing. The continuum is that of pure water at 25 °C at every temperature, which is a rough stand-in for a hot or concentrated bath, and its own entropy is counted in the energy. Bringing molecules together costs a gas's entropy here, so a barrier from the separate reactants probably grows too fast with temperature, by roughly 15 kJ/mol in 100 K, and these rates give no reliable activation energy."}, "known_errors": "These calculations missed their check against measurements, in every method. On 31 measured rates of molecules in water, ωB97M-V's barriers are 13 kJ/mol (17%) off on average, which is over a hundredfold in rate. It orders 49 of 53 clearly different pairs of molecules' rates rightly, but its differences are about as far off as the measured ones are large. Against 19 etch rates of Si, Ge and their compounds, each taken as one site's barrier, it's 27 kJ/mol (30%) off, and orders only 16 of 21 clear pairs rightly, so it doesn't predict selectivities. Its 22 activation energies are 30 kJ/mol (51%) too low on average. No molecule tested an oxidation, fluoride's attack on Si, or any bond of Si or Ge but Si–O, and nothing tested HfO₂, ZrO₂, a low-k film or any III–V compound but AlN. For Si–Si and Si–H bonds, ωB97M-V's barriers are 4 kJ/mol (5%) off on average against five etch rates of silicon, in baths with no oxidant. The products' complex is the lowest oxidised form that was found, which may lie further steps beyond the last saddle. The search sought only the transfer of the oxidant's O, and not of its Cl, which may be much faster. In our own tests, three new searches in place of the one, with an earlier and less thorough way of following them up, moved 102 barriers by 4 kJ/mol (6%) on average, 13 of them by over 10, and by at most 26. Converging and vibrating the structures again in a triple-zeta basis on every atom moved 21 smaller cases' barriers by 1.2 kJ/mol (1.4%) on average, and by at most 4. The forces leave out the grid's response. Adding it, on a finer grid, moved 34 structures' free energies by 0.3 kJ/mol on average (0.4% of a typical barrier), and by at most 3.", "separate_reactants": {"about": "The zero of every level is the cluster alone at 1 mol/L, and the etchant together with its waters at 1 mol/L, each in the continuum.", "cluster": {"centre": "Si3", "centre's_charge": 1.24, "centre's_neighbours": [{"atoms": "Si3–H10", "group": "H, which leaves", "length_ang": 1.479, "bond_order": 0.88, "charge": -0.18}, {"atoms": "Si3–O2", "group": "O(Si)", "length_ang": 1.641, "bond_order": 0.73, "charge": -1.01, "hydrogen_bonds_accepted": 0, "angle_from_the_leaving_atom": 107}, {"atoms": "Si3–Si4", "group": "SiH₃", "length_ang": 2.351, "bond_order": 0.93, "charge": 0.31, "angle_from_the_leaving_atom": 114}, {"atoms": "Si3–O5", "group": "O(Si)", "length_ang": 1.641, "bond_order": 0.73, "charge": -1.01, "hydrogen_bonds_accepted": 0, "angle_from_the_leaving_atom": 107}], "highest_filled_eV": -9.711, "lowest_empty_eV": 0.897}, "etchant_with_its_waters": {"molecules": "OCl⁻ + 3 H₂O", "highest_filled_eV": -9.177, "imaginary_modes_counted_as_real_per_cm": ["35i"]}}, "mechanism": "oxidation in several steps", "lowest_path_found": [{"point": "the reactants' complex", "molecules": "Si₄H₁₀O₂ + OCl⁻ + 3 H₂O", "free_energy_at_25_C_kJ_per_mol": {"ωB97M-V": 34.0, "PBE0-D3(BJ)": 39.7, "r²SCAN-D4": 33.8, "LC-ωPBE-D3(BJ)": 40.2, "ωB97M-V in C-PCM": 32.0}, "energy_without_thermal_terms_by_ωB97M-V_kJ_per_mol": -40.2, "centre": "Si3", "centre's_charge": 1.22, "centre's_neighbours": [{"atoms": "Si3–H7", "group": "H, which leaves", "length_ang": 1.475, "bond_order": 0.87, "charge": -0.18}, {"atoms": "Si3–O2", "group": "O(Si)", "length_ang": 1.67, "bond_order": 0.68, "charge": -1.02, "hydrogen_bonds_accepted": 0, "angle_from_the_leaving_atom": 103}, {"atoms": "Si3–Si4", "group": "SiH₃", "length_ang": 2.336, "bond_order": 0.93, "charge": 0.33, "angle_from_the_leaving_atom": 117}, {"atoms": "Si3–O5", "group": "O(Si)", "length_ang": 1.648, "bond_order": 0.71, "charge": -1.01, "hydrogen_bonds_accepted": 0, "angle_from_the_leaving_atom": 112}]}, {"point": "held point 1", "what": "No lower saddle was found for this part, in which Si3–O8 forms. In its place this is the structure relaxed with H7–O8 held apart, from which DFT falls to this part's other end when it's let go. But that descent doesn't close the held bond, and stops with those atoms still 2.19 Å apart.", "force_left_on_that_bond_eV_per_ang": 0.06, "free_energy_at_25_C_kJ_per_mol": {"ωB97M-V": 30.2, "PBE0-D3(BJ)": 35.5, "r²SCAN-D4": 30.7, "LC-ωPBE-D3(BJ)": 36.0, "ωB97M-V in C-PCM": 26.4}, "energy_without_thermal_terms_by_ωB97M-V_kJ_per_mol": -35.8, "note": "By ωB97M-V, with the thermal terms, it lies under a neighbouring minimum, and so is no barrier from that side.", "centre": "Si3", "centre's_charge": 1.21, "centre's_neighbours": [{"atoms": "Si3–H7", "group": "H, which leaves", "length_ang": 1.475, "bond_order": 0.88, "charge": -0.18}, {"atoms": "Si3–O2", "group": "O(Si)", "length_ang": 1.648, "bond_order": 0.72, "charge": -1.0, "hydrogen_bonds_accepted": 0, "angle_from_the_leaving_atom": 111}, {"atoms": "Si3–Si4", "group": "SiH₃", "length_ang": 2.336, "bond_order": 0.93, "charge": 0.33, "angle_from_the_leaving_atom": 117}, {"atoms": "Si3–O5", "group": "O(Si)", "length_ang": 1.679, "bond_order": 0.66, "charge": -1.02, "hydrogen_bonds_accepted": 0, "angle_from_the_leaving_atom": 102}], "other_changing_bonds": [{"atoms": "H7–O8", "length_ang": 2.568, "bond_order": 0}], "other_imaginary_modes_counted_as_real_per_cm": ["6i"]}, {"point": "intermediate 1", "what": "an adduct", "molecules": "Si₄H₁₀O₃Cl⁻ + 3 H₂O", "free_energy_at_25_C_kJ_per_mol": {"ωB97M-V": 18.5, "PBE0-D3(BJ)": 23.3, "r²SCAN-D4": 11.2, "LC-ωPBE-D3(BJ)": 29.9, "ωB97M-V in C-PCM": 14.7}, "energy_without_thermal_terms_by_ωB97M-V_kJ_per_mol": -59.1, "centre": "Si3", "centre's_charge": 1.23, "centre's_neighbours": [{"atoms": "Si3–H7", "group": "H, which leaves", "length_ang": 1.484, "bond_order": 0.85, "charge": -0.21}, {"atoms": "Si3–O2", "group": "O(Si)", "length_ang": 1.675, "bond_order": 0.67, "charge": -1.0, "hydrogen_bonds_accepted": 0, "angle_from_the_leaving_atom": 114}, {"atoms": "Si3–Si4", "group": "SiH₃", "length_ang": 2.378, "bond_order": 0.84, "charge": 0.28, "angle_from_the_leaving_atom": 128}, {"atoms": "Si3–O5", "group": "O(Si)", "length_ang": 1.784, "bond_order": 0.5, "charge": -1.02, "hydrogen_bonds_accepted": 1, "angle_from_the_leaving_atom": 92}, {"atoms": "Si3–O8", "group": "O(Cl)", "length_ang": 1.848, "bond_order": 0.47, "charge": -0.71, "hydrogen_bonds_accepted": 1, "angle_from_the_leaving_atom": 91}]}, {"point": "saddle 1", "what": "Between the two ends of its descents, H7–O8 forms, Si3–H7 breaks and O8–Cl9 breaks.", "unstable_mode_per_cm": "330i", "that_mode_mostly_changes": ["H7–O8", "O8–Cl9"], "free_energy_at_25_C_kJ_per_mol": {"ωB97M-V": 67.1, "PBE0-D3(BJ)": 57.0, "r²SCAN-D4": 31.3, "LC-ωPBE-D3(BJ)": 86.8, "ωB97M-V in C-PCM": 65.5}, "energy_without_thermal_terms_by_ωB97M-V_kJ_per_mol": -10.5, "centre": "Si3", "centre's_charge": 1.27, "centre's_neighbours": [{"atoms": "Si3–H7", "group": "H, which leaves", "length_ang": 1.579, "bond_order": 0.6, "charge": -0.2}, {"atoms": "Si3–O2", "group": "O(Si)", "length_ang": 1.696, "bond_order": 0.63, "charge": -1.0, "hydrogen_bonds_accepted": 1, "angle_from_the_leaving_atom": 91}, {"atoms": "Si3–Si4", "group": "SiH₃", "length_ang": 2.362, "bond_order": 0.88, "charge": 0.26, "angle_from_the_leaving_atom": 91}, {"atoms": "Si3–O5", "group": "O(Si)", "length_ang": 1.73, "bond_order": 0.56, "charge": -1.01, "hydrogen_bonds_accepted": 1, "angle_from_the_leaving_atom": 165}, {"atoms": "Si3–O8", "group": "O(Cl)", "length_ang": 1.721, "bond_order": 0.65, "charge": -0.67, "hydrogen_bonds_accepted": 0, "angle_from_the_leaving_atom": 68}], "other_changing_bonds": [{"atoms": "H7–O8", "length_ang": 1.852, "bond_order": 0.12}, {"atoms": "O8–Cl9", "length_ang": 1.885, "bond_order": 0.81}], "other_imaginary_modes_counted_as_real_per_cm": ["29i"]}, {"point": "the products' complex", "molecules": "Si₄H₁₀O₃ + Cl⁻ + 3 H₂O", "free_energy_at_25_C_kJ_per_mol": {"ωB97M-V": -408.4, "PBE0-D3(BJ)": -402.8, "r²SCAN-D4": -407.3, "LC-ωPBE-D3(BJ)": -406.1, "ωB97M-V in C-PCM": -412.3}, "energy_without_thermal_terms_by_ωB97M-V_kJ_per_mol": -496.2, "centre": "Si3", "centre's_charge": 1.51, "centre's_neighbours": [{"atoms": "Si3–H7", "group": "H(O), which leaves", "length_ang": 2.311, "bond_order": 0, "charge": 0.36}, {"atoms": "Si3–O2", "group": "O(Si)", "length_ang": 1.649, "bond_order": 0.7, "charge": -1.0, "hydrogen_bonds_accepted": 1}, {"atoms": "Si3–Si4", "group": "SiH₃", "length_ang": 2.338, "bond_order": 0.91, "charge": 0.32}, {"atoms": "Si3–O5", "group": "O(Si)", "length_ang": 1.65, "bond_order": 0.69, "charge": -1.01, "hydrogen_bonds_accepted": 1}, {"atoms": "Si3–O8", "group": "OH", "length_ang": 1.627, "bond_order": 0.82, "charge": -0.91, "hydrogen_bonds_accepted": 0}]}], "barrier": {"at_25_C_kJ_per_mol": {"ωB97M-V": 67.1, "PBE0-D3(BJ)": 57.0, "r²SCAN-D4": 33.8, "LC-ωPBE-D3(BJ)": 86.8, "ωB97M-V in C-PCM": 65.5}, "range_over_the_methods_kJ_per_mol": 53.0, "that_range_as_percent_of_ωB97M-V's_barrier": 79, "by_ωB97M-V_it_runs": "from the separate reactants to saddle 1", "its_parts_by_ωB97M-V_kJ_per_mol": {"energy_in_a_vacuum": -61.8, "the_continuum": 51.3, "zero_point_energy": 11.1, "thermal_enthalpy": -4.8, "minus_T_times_entropy": 71.3}, "the_same_rise_by_the_structures'_B3LYP-D4_kJ_per_mol": 60.0}, "rates": [{"celsius": 25, "barrier_by_ωB97M-V_kJ_per_mol": 67.1, "log10_of_the_rate_per_second_with_1_mol_per_L_of_etchant": {"ωB97M-V": 1.0, "PBE0-D3(BJ)": 2.8, "r²SCAN-D4": 6.9, "LC-ωPBE-D3(BJ)": -2.4, "ωB97M-V in C-PCM": 1.3}, "log10_of_the_dilute_rate_constant_from_the_separate_reactants_by_ωB97M-V_L_per_mol_s": 1.0}, {"celsius": 80, "barrier_by_ωB97M-V_kJ_per_mol": 79.1, "log10_of_the_rate_per_second_with_1_mol_per_L_of_etchant": {"ωB97M-V": 1.2, "PBE0-D3(BJ)": 2.7, "r²SCAN-D4": 6.2, "LC-ωPBE-D3(BJ)": -1.8, "ωB97M-V in C-PCM": 1.4}}], "net_reaction": {"about": "That bond's reaction with the neutral reagent, between separate molecules in the continuum with no explicit water, each at 1 mol/L but for water, which is pure. The path's own products may differ from these, as by taking up water. Against eight measured equilibria, ωB97M-V's net reactions are 28 kJ/mol (109%) too favourable for the four in which HF replaces a borate's OH, and 6 (47%) off on average for the rest.", "smiles": "OCl + [SiH3]O[SiH]([SiH3])O[SiH3] >> Cl + O[Si]([SiH3])(O[SiH3])O[SiH3]", "free_energy_at_25_C_kJ_per_mol": {"ωB97M-V": -364.4, "PBE0-D3(BJ)": -358.4, "r²SCAN-D4": -365.2, "LC-ωPBE-D3(BJ)": -368.2, "CCSD(T)": -369.9, "ωB97M-V in C-PCM": -364.5}, "energy_without_thermal_terms_by_ωB97M-V_kJ_per_mol": -373.2}, "starts_in_the_search": 8557, "series": ["Si–H, with SiH₃ or OSiH₃ on the centre, in which what changes is the number of OSiH₃ groups on the centre", "Si(OSiH₃)₂(SiH₃)–H with each etchant"], "structures_ang": {"the separate cluster": ["Si -0.130 -2.521 0.706", "O -0.187 -1.541 -0.617", "Si -0.222 -0.019 -1.230", "Si -2.047 1.151 -0.322", "O 1.175 0.759 -0.861", "Si 2.127 1.476 0.278", "H 1.213 -2.439 1.330", "H -1.158 -2.097 1.688", "H -0.397 -3.907 0.261", "H -0.267 -0.149 -2.703", "H -3.322 0.463 -0.657", "H -2.097 2.537 -0.858", "H -1.918 1.218 1.158", "H 3.106 2.340 -0.419", "H 1.288 2.294 1.187", "H 2.836 0.436 1.060"], "the reactants' complex": ["Si 2.035 1.953 2.947", "O 1.069 1.817 1.623", "Si 0.544 0.618 0.587", "Si 2.216 0.321 -1.018", "O 0.357 -0.689 1.574", "Si 0.319 -2.328 1.664", "H -0.750 1.142 0.110", "O -0.542 -0.882 -1.268", "Cl -0.208 -2.371 -2.018", "O -1.158 0.870 -3.138", "O -2.956 -0.903 -0.183", "O -3.618 1.268 -1.841", "H 2.396 3.380 3.112", "H 3.271 1.147 2.776", "H 1.324 1.484 4.162", "H 1.819 0.927 -2.317", "H 3.479 0.996 -0.595", "H 2.542 -1.111 -1.235", "H 0.529 -2.689 3.088", "H -0.989 -2.863 1.225", "H 1.406 -2.923 0.851", "H -0.498 1.576 -3.087", "H -0.872 0.199 -2.443", "H -2.037 -0.967 -0.586", "H -3.394 -1.735 -0.414", "H -3.505 0.514 -1.219", "H -2.781 1.248 -2.356"], "held point 1": ["Si 2.402 -1.410 1.112", "O 1.348 -1.039 -0.087", "Si -0.200 -0.960 -0.643", "Si -1.850 -1.069 1.007", "O -0.371 -2.364 -1.548", "Si 0.129 -3.926 -1.460", "H -0.349 0.080 -1.679", "O -0.225 1.323 0.565", "Cl 0.593 1.538 2.036", "O -0.609 4.661 -1.209", "O -2.237 3.022 0.395", "O 1.280 2.571 -1.234", "H 3.149 -2.632 0.717", "H 3.365 -0.301 1.296", "H 1.687 -1.682 2.382", "H -2.959 -0.131 0.689", "H -1.342 -0.776 2.370", "H -2.453 -2.435 1.058", "H -0.843 -4.776 -2.187", "H 0.209 -4.368 -0.043", "H 1.470 -4.079 -2.078", "H -1.253 4.191 -0.632", "H 0.128 4.013 -1.282", "H -2.447 3.342 1.284", "H -1.495 2.355 0.521", "H 2.122 2.786 -0.806", "H 0.752 2.066 -0.545"], "intermediate 1": ["Si -1.977 2.125 2.251", "O -1.176 0.835 1.647", "Si -0.028 0.338 0.534", "Si -0.411 0.836 -1.760", "O -0.828 -1.230 0.247", "Si -2.338 -1.733 0.644", "H 1.155 -0.313 1.149", "O 0.858 1.959 0.475", "Cl 1.573 2.546 1.960", "O 3.150 -1.328 -1.586", "O 0.994 -2.886 -0.881", "O 3.189 1.428 -1.077", "H -3.429 1.814 2.261", "H -1.760 3.343 1.430", "H -1.542 2.393 3.644", "H -1.884 0.740 -1.986", "H 0.019 2.153 -2.303", "H 0.216 -0.209 -2.619", "H -3.383 -0.779 0.193", "H -2.496 -1.941 2.107", "H -2.571 -3.035 -0.034", "H 2.364 -1.871 -1.326", "H 3.213 -1.433 -2.548", "H 0.299 -2.326 -0.449", "H 1.261 -3.522 -0.200", "H 3.139 0.456 -1.224", "H 2.393 1.643 -0.548"], "saddle 1": ["Si 0.589 0.074 2.425", "O -0.229 0.836 1.207", "Si -1.124 0.203 -0.087", "Si -3.070 -0.935 0.618", "O -0.037 -1.122 -0.321", "Si -0.159 -2.690 -0.797", "H -1.931 1.554 -0.216", "O -1.040 0.851 -1.679", "Cl -0.234 -0.057 -3.121", "O 2.256 2.484 -1.620", "O 2.536 -0.164 -0.941", "O 0.788 3.410 0.575", "H 0.693 1.031 3.552", "H 1.955 -0.319 2.003", "H -0.153 -1.132 2.868", "H -3.689 -0.185 1.749", "H -2.892 -2.345 1.074", "H -4.080 -0.960 -0.480", "H -0.076 -3.581 0.388", "H -1.450 -2.941 -1.486", "H 0.960 -3.014 -1.713", "H 1.694 2.492 -2.409", "H 2.360 1.526 -1.395", "H 3.026 -0.234 -0.107", "H 1.637 -0.503 -0.729", "H 1.310 3.141 -0.215", "H 0.362 2.576 0.857"], "the products' complex": ["Si 1.606 1.034 1.600", "O 0.098 0.851 0.925", "Si -0.979 -0.367 0.649", "Si -1.888 -1.156 2.654", "O -0.114 -1.537 -0.128", "Si 0.120 -3.176 -0.205", "H -2.031 0.512 -1.211", "O -2.192 0.179 -0.287", "Cl -1.644 1.257 -3.097", "O 1.113 -0.185 -2.483", "O -0.305 3.137 -0.897", "O 2.277 2.290 -1.787", "H 1.937 2.474 1.556", "H 2.601 0.244 0.841", "H 1.565 0.561 3.004", "H -0.800 -1.645 3.539", "H -2.833 -2.272 2.391", "H -2.613 -0.057 3.342", "H -0.316 -3.789 1.073", "H -0.669 -3.734 -1.327", "H 1.562 -3.420 -0.428", "H 0.262 0.220 -2.766", "H 0.877 -0.672 -1.673", "H -0.297 2.489 -0.168", "H -0.763 2.657 -1.622", "H 1.454 2.720 -1.472", "H 1.972 1.386 -2.023"]}, "run_times": ["search by a learned potential (OrbMol-v2) plus a model of solvation (27 atoms): 875 s on 32 vCPUs (AMD EPYC).", "convergence of saddles, with the descents to their ends, by B3LYP-D4 in C-PCM water, in PySCF, 2 runs (27 atoms): 687 to 741 s each on 16 vCPUs (AMD EPYC).", "relaxation of the lowest candidates by B3LYP-D4 in C-PCM water, in PySCF, 3 runs (27 atoms): 392 to 548 s each on 16 vCPUs (AMD EPYC, Intel Xeon).", "vibrations by B3LYP-D4 in C-PCM water, in PySCF, 5 runs (27 atoms): 635 to 977 s each on 32 vCPUs (AMD EPYC, Intel Xeon).", "search by a learned potential (OrbMol-v2) plus a model of solvation, 3 runs (11 to 17 atoms): 148 to 186 s each on 16 vCPUs (AMD EPYC).", "relaxation of the lowest candidates by B3LYP-D4 in C-PCM water, in PySCF, 4 runs (2 to 16 atoms): 16 to 212 s each on 4 vCPUs (AMD EPYC, Intel Xeon).", "vibrations by B3LYP-D4 in C-PCM water, in PySCF, 2 runs (16 to 17 atoms): 169 to 204 s each on 16 vCPUs (AMD EPYC).", "vibrations by B3LYP-D4 in C-PCM water, in PySCF, 3 runs (2 to 11 atoms): 7 to 135 s each on 4 vCPUs (AMD EPYC).", "search by a learned potential (OrbMol-v2) plus a model of solvation, 2 runs (2 to 3 atoms): 9 to 51 s each on 4 vCPUs (AMD EPYC).", "relaxation of the lowest candidates by B3LYP-D4 in C-PCM water, in PySCF (17 atoms): 199 s on 8 vCPUs (AMD EPYC).", "def2-TZVPD single points in PySCF, in four functionals in SMD water, and in ωB97M-V also in C-PCM and a vacuum, 10 runs (2 to 27 atoms): 9 to 1,547 s each on 4 vCPUs (AMD EPYC)."]}